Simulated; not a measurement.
{"formula": "Lu2GeO5", "space_group": "P2_1/c", "property": "band gap under pressure", "method": {"name": "r²SCAN, from cells of slightly less and more volume with the shape and atoms relaxed, at 0 K", "program": "dft", "known_error": "In our tests of r²SCAN on nine mostly stiff crystals without moments, the gap's dE/d ln V was on average 1.0 eV from the measured one and its dE/dP 7 meV per GPa, though a soft crystal's error per GPa can be many times that."}, "notes": ["The remaining notes are on the crystal's structure and ground state.", "The gap in r²SCAN is typically 20 to 30% too narrow, by our tests."], "values": {"gap_slope_with_pressure_meV_per_GPa": 16.9, "gap_slope_with_log_volume_eV": -2.13, "least_direct_gap_slope_with_log_volume_eV": -1.87, "hydrostatic_bulk_modulus_GPa": 126}, "structure": {"cell": {"a": 9.167, "b": 6.793, "c": 6.652, "beta": 98.05}, "sites": [["Lu", "4e", 0.0324, 0.1193, 0.2262], ["Lu", "4e", 0.3478, 0.1433, 0.9744], ["Ge", "4e", 0.3002, 0.6039, -0.0203], ["O", "4e", 0.1073, 0.648, 0.969], ["O", "4e", 0.1049, 0.1196, 0.9115], ["O", "4e", 0.281, 0.0672, 0.2734], ["O", "4e", 0.3632, 0.0744, 0.6583], ["O", "4e", 0.404, 0.6835, 0.4853]], "relaxed_in": "r²SCAN", "starting_structure": "a calculated one from the Open Quantum Materials Database"}, "ground_state": {"method": "r²SCAN", "program": "dft", "energy_above_hull_meV_per_atom": 13, "band_gap_eV": 4.26, "magnetic_order": "none"}, "notes_on_the_results": {"notes": ["With 2% less and more volume (steps of 0.02 in ln V), and the shape and atoms relaxed, the pressure changes by +2.75 and −2.28 GPa, which is a bulk modulus of 126 GPa. Each 1% of volume changes a by 0.43%, b by 0.06% and c by 0.53%, and the angles too.", "The r²SCAN gap changes by +43 meV when squeezed and by −42 meV when stretched, so dE/d ln V is −2.13 eV and dE/dP is 16.9 meV per GPa.", "The least direct gap changes by +39 meV when squeezed and by −35 meV when stretched, so its dE/d ln V is −1.87 eV and its dE/dP is 14.8 meV per GPa."]}, "run_times": {"this_property": ["r²SCAN relaxation in a fixed cell, 9 runs (32 atoms, 96 k-points): from 28 s to 58 s (both of those: 5 steps) on 16 vCPUs (AMD EPYC), summing to 6.6 min.", "r²SCAN single point with band energies, 3 runs (32 atoms, 24 k-points): from 15 s to 23 s (both of those: bands at 58 k-points) on 16 vCPUs (AMD EPYC), summing to 58 s.", "Together these used 2.0 vCPU-hours."]}}